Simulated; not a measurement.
{"formula": "KBr2Cl6", "space_group": "C2/c", "property": "Bader charges", "method": {"name": "r²SCAN+rVV10, with Bader's analysis of the density", "program": "our DFT code", "known_error": "In our tests on over 100 crystals, our DFT code's and VASP's mean charges of an element differed by 0.01 e in the median, and by about 0.3 e at most, in perchlorates, where our DFT code's match a calculation with all the electrons."}, "notes": ["Sites are numbered by element in the order of the structure's list, and are given only where an element's atoms differ by 0.05 e or more.", "A Bader charge is not an oxidation state: in a salt it's usually smaller, and in an alloy it also counts how the atoms share the space.", "Our own script averages the atoms' charges, and gives any maximum of the density on a bond between two like atoms of a non-metal or metalloid to those atoms.", "Electrons between the atoms, as in an electride, count as an atom's unless the density has a maximum there.", "The remaining notes are on the crystal's structure and ground state.", "Without a U, r²SCAN+rVV10 can turn an insulating oxide or halide with moments into a metal.", "r²SCAN+rVV10 can give a metal moments that are too large, or that the real one lacks, and can choose the wrong order."], "caution": "The crystal's structure or ground state is in some doubt; see the notes after the results.", "structure": {"cell": {"a": 11.767, "b": 12.938, "c": 10.434, "beta": 139.53}, "sites": [["K", "4e", 0, 0.0606, 0.25], ["Br", "8f", 0.1162, 0.2887, 0.0138], ["Cl", "8f", 0.1018, 0.1075, 0.0342], ["Cl", "8f", 0.1277, 0.4675, -0.0048], ["Cl", "8f", 0.2241, 0.2702, 0.3837]], "relaxed_in": "r²SCAN+rVV10", "starting_structure": "a calculated one from the Alexandria database"}, "values": {"mean_charges_e": {"K": 0.87, "Br": 0.32, "Cl": -0.25}, "charges_of_unlike_sites_e": {"Cl1": -0.41, "Cl2": -0.27, "Cl3": -0.07}, "mean_basin_volumes_Å3": {"K": 19.8, "Br": 28.4, "Cl": 30.1}}, "ground_state": {"method": "r²SCAN+rVV10", "program": "our DFT code", "energy_above_hull_meV_per_atom": 81, "magnetic_order": "ferromagnetic", "kind_of_order_is_decided_in_this_method": false}, "notes_on_the_results": {"notes": ["The remaining notes are on the crystal's structure and ground state.", "The crystal's relaxation moved far from the starting structure.", "Started from a learned potential's guess instead, DFT relaxes the crystal into another form, with space group C2/c and 27.88 Å³ per atom, which is 6 meV per atom lower, and which the energy above the hull doesn't count.", "The magnetic order is undecided, since the lowest states are too close to rank with confidence."]}, "run_times": {"this_property": ["Our DFT code, r²SCAN+rVV10 single point with Bader charges (18 atoms, 192 k-points, spin-polarised): 2.1 min on 16 vCPUs (Intel Xeon)."]}}